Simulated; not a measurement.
{"material": "amorphous P₅Te₆₀Se₃₅", "family": "selector and phase-change alloys", "design": {"base": "Te", "second": "P", "second_percent": 5, "third": "Se", "third_percent": 35, "fourth": null, "fourth_percent": 0}, "nominal_atomic_percent": {"P": 5.0, "Se": 35.0, "Te": 60.0}, "method": "One cell of this glass, which learned potentials quenched from the melt and DFT then relaxed. One cell's values scatter about the glass's. The melts were cooled under a load, which was chosen to bring six trial glasses near their measured densities. So fast a quench leaves more disorder than a real glass has, and the composition may really crystallise or unmix. VASP then calculated the cells in r²SCAN+rVV10 at one k-point, without spin. A cell counts as relaxed if no force is over 0.15 eV/Å. A learned potential proposes how the ions follow a strain or a field, and directions in which it slides are pinned. That can leave one cell's modulus a fifth too high. The moduli are Voigt's averages, an upper bound. Neighbours are counted within 0.4 Å of the sum of their covalent radii but not across four-membered rings, and their means are over the atoms. The mean bond length averages each kind of bond's median. The formation energy is from the elements' crystals and molecules, whose runs had their own cutoff and k-meshes, with no correction. The electrons' responses are plain r²SCAN's. The spectrum is of independent electrons on a finer mesh, with the empty bands raised by HSE06's shift. Tauc's line is fitted where α is 100,000 to 400,000 per cm. The index is at 1550 nm, from that spectrum alone. The index leaves out the defects' absorption, below the Tauc gap or under 0.25 eV in r²SCAN. A nearly gapless cell's index can be a fifth from the others'.", "check_against_measurements": {"summary": "Against measurements on chalcogenide films and glasses, this method's mean error, and its root-mean-square error in a change, were: density 3% low and 4% (32 cases, and 1 with no value); Young's modulus 14% low and 20% (32 cases); index 7% high and 11% (18 cases); dielectric constant κ 4% high and 24% (8 cases, and 2 with no value); Tauc gap 22% low and 29% (27 cases). Over amorphous materials of all sorts, they were 1% high and 2% for 50 bond lengths, and 1% high and 13% for 53 coordination numbers. Between like materials the Tauc gap did no better than predicting no change. There were too few cases to judge dielectric constant κ. No formation energy or thermal conductivity was compared.", "properties": {"density": {"bar": "met", "least_change_taken_as_resolved": "10%"}, "Young's modulus": {"bar": "missed, with an error in a change of 20%, against a bar of 13% and 44% for predicting no change", "least_change_taken_as_resolved": "22%"}, "refractive index": {"bar": "missed, with an error in a change of 11%, against a bar of 3.5% and 22% for predicting no change", "least_change_taken_as_resolved": "13%"}, "mean bond length": {"bar": "missed, with an error in a change of 2.7% among films, against a bar of 2% and 22% for predicting no change", "least_change_taken_as_resolved": "4%"}, "mean coordination number": {"bar": "missed, with an error in a change of 13% (15% among films), against a bar of 10% and 69% for predicting no change", "least_change_taken_as_resolved": "17%"}}, "failed": {"Tauc gap, between like materials": "an error in a change of 29%, against a bar of 9% and 24% for predicting no change"}}, "atoms_in_the_cell": {"P": 6, "Se": 35, "Te": 60}, "density_g_per_cm3": 5.134, "mean_coordination": 2.178, "mean_bond_length_angstrom": 2.649, "formation_energy_ev_per_atom": 0.105, "refractive_index": 4.515, "tauc_gap_ev": 0.54, "hse06_gap_between_levels_at_gamma_ev": 0.912, "failures": ["It gave no response to a field. The electrons didn't reach self-consistency.", "It gave no elastic constants. The learned potential, which proposes the ions' moves, kept sliding into other minima."], "structure_from_the_learned_potential": {"cubic_cell_side_angstrom": 14.911, "positions_angstrom": {"P": [[11.561, 7.8, 12.056], [8.874, 1.552, 3.146], [4.959, 5.007, 4.01], [10.341, 10.757, 0.613], [11.841, 2.468, 3.869], [6.312, 2.132, 4.019]], "Se": [[11.722, 14.801, 13.91], [14.856, 9.451, 14.069], [11.757, 7.602, 14.322], [1.264, 0.233, 10.078], [13.249, 4.158, 7.641], [5.735, 8.937, 14.727], [8.336, 7.66, 2.013], [8.991, 14.31, 3.892], [11.625, 11.592, 3.788], [1.868, 4.062, 14.436], [7.105, 2.282, 8.022], [5.919, 3.387, 11.765], [12.225, 0.997, 8.413], [2.713, 5.501, 9.046], [4.385, 1.069, 3.443], [3.155, 10.564, 11.594], [6.401, 3.955, 2.57], [12.623, 4.486, 3.328], [9.31, 2.577, 13.168], [8.448, 11.629, 14.533], [2.97, 4.396, 3.249], [13.798, 6.181, 8.757], [10.984, 1.428, 2.033], [8.751, 1.161, 9.189], [14.833, 13.916, 7.611], [5.422, 3.452, 5.704], [4.629, 10.251, 7.187], [13.225, 10.829, 6.42], [9.793, 2.796, 4.869], [11.123, 12.62, 1.717], [13.274, 1.443, 5.063], [11.735, 11.061, 13.684], [9.475, 7.107, 11.412], [5.925, 13.569, 8.975], [10.606, 9.971, 11.953]], "Te": [[10.224, 14.626, 7.494], [8.871, 9.266, 4.774], [5.444, 13.201, 13.38], [9.008, 12.442, 10.877], [5.948, 7.354, 10.885], [14.392, 13.268, 0.175], [5.642, 10.51, 12.118], [10.633, 6.407, 7.249], [2.808, 7.807, 10.264], [7.257, 14.483, 5.756], [8.192, 5.497, 6.407], [6.529, 4.828, 9.714], [13.865, 2.588, 11.73], [2.33, 7.137, 1.358], [14.436, 10.925, 10.327], [3.654, 6.265, 6.77], [9.399, 11.204, 6.759], [11.247, 7.937, 4.962], [14.83, 7.747, 2.687], [5.714, 7.362, 2.034], [0.008, 8.297, 10.958], [7.43, 4.407, 13.561], [3.041, 1.428, 11.59], [10.036, 4.812, 10.347], [14.545, 7.611, 6.683], [1.165, 1.595, 2.508], [5.096, 6.518, 13.398], [6.813, 11.067, 1.477], [2.325, 1.361, 14.446], [5.558, 1.127, 14.411], [12.639, 5.106, 11.484], [2.164, 9.487, 7.408], [1.28, 5.723, 5.272], [13.645, 14.178, 12.348], [12.991, 13.289, 5.591], [14.297, 10.202, 1.594], [6.611, 7.516, 7.501], [13.875, 1.287, 0.761], [0.305, 2.708, 8.522], [2.456, 9.224, 14.389], [7.005, 14.456, 11.238], [8.359, 0.387, 14.095], [1.137, 4.617, 12.047], [4.852, 0.799, 8.16], [3.451, 10.465, 3.363], [5.127, 8.848, 5.001], [7.919, 10.613, 9.131], [12.152, 10.718, 8.748], [11.598, 0.808, 10.921], [10.856, 5.19, 14.536], [1.997, 14.422, 6.334], [2.949, 13.467, 11.601], [5.508, 13.91, 2.226], [1.327, 10.9, 5.125], [1.622, 13.796, 3.162], [1.871, 2.377, 6.256], [2.233, 13.194, 0.433], [5.463, 12.542, 4.659], [14.509, 4.164, 1.296], [9.953, 5.656, 2.206]]}}, "structure_relaxed_by_dft": {"cubic_cell_side_angstrom": 15.082, "positions_angstrom": {"P": [[11.588, 7.582, 12.469], [8.788, 1.369, 3.299], [5.18, 5.279, 3.541], [10.588, 10.526, 0.616], [11.723, 2.258, 4.15], [6.392, 2.401, 4.244]], "Se": [[11.684, 14.479, 14.428], [0.755, 10.754, 13.868], [11.945, 7.431, 14.705], [1.044, 0.043, 11.144], [13.597, 4.31, 7.504], [6.082, 9.404, 0.129], [8.416, 7.398, 2.023], [9.023, 14.271, 3.93], [12.904, 11.216, 3.329], [1.995, 4.402, 14.091], [5.967, 1.621, 7.441], [6.29, 3.181, 11.948], [11.426, 1.765, 8.898], [2.957, 5.707, 8.574], [4.505, 1.215, 3.704], [3.687, 10.272, 12.069], [6.668, 3.847, 2.514], [12.687, 4.176, 3.541], [9.395, 2.755, 14.182], [8.959, 11.816, 14.749], [3.142, 4.94, 2.653], [14.029, 6.36, 8.609], [10.968, 1.14, 2.3], [7.989, 1.978, 8.511], [14.675, 14.289, 7.988], [5.14, 4.008, 5.463], [4.647, 10.809, 7.766], [12.763, 11.069, 7.008], [9.642, 2.64, 5.011], [11.196, 12.207, 2.041], [13.129, 1.446, 5.535], [12.035, 10.791, 13.848], [9.546, 6.719, 12.018], [6.343, 13.405, 9.244], [10.618, 9.705, 12.32]], "Te": [[9.784, 0.117, 7.786], [9.089, 9.09, 3.984], [5.99, 13.14, 13.182], [9.978, 12.514, 10.551], [6.15, 7.266, 11.014], [14.802, 13.363, 15.07], [6.17, 10.536, 11.741], [10.724, 6.411, 7.004], [2.912, 7.759, 10.168], [7.449, 13.894, 5.981], [8.255, 5.71, 6.132], [6.921, 4.746, 9.939], [13.922, 2.626, 11.869], [2.846, 7.279, 1.174], [14.506, 10.892, 10.899], [3.57, 6.692, 6.312], [9.434, 11.906, 6.407], [11.467, 8.242, 4.927], [0.067, 7.275, 1.149], [5.879, 7.761, 2.201], [0.245, 8.262, 11.133], [6.995, 4.591, 13.937], [3.1, 1.209, 12.137], [10.334, 4.767, 10.496], [14.655, 7.999, 6.647], [0.777, 1.816, 2.705], [4.901, 6.427, 13.321], [7.086, 11.421, 1.394], [2.368, 1.452, 15.026], [5.987, 0.84, 14.466], [12.97, 5.272, 11.579], [2.219, 9.858, 7.588], [1.111, 6.413, 5.008], [12.209, 14.301, 11.954], [12.712, 13.646, 6.55], [14.488, 10.643, 1.301], [6.645, 7.425, 7.559], [13.766, 0.83, 0.945], [0.242, 2.779, 8.663], [3.089, 10.125, 14.737], [7.746, 14.392, 11.274], [8.812, 0.26, 14.47], [1.308, 4.056, 11.524], [4.538, 0.092, 9.043], [2.694, 10.828, 3.195], [5.99, 9.71, 5.891], [8.537, 10.778, 8.739], [12.165, 10.504, 9.444], [10.823, 1.739, 11.443], [11.131, 4.915, 14.93], [1.712, 14.579, 6.453], [3.162, 13.506, 11.887], [5.413, 14.42, 2.187], [1.086, 11.294, 5.439], [1.445, 14.353, 3.559], [2.216, 2.292, 6.771], [2.473, 13.834, 0.691], [4.986, 12.154, 4.061], [14.901, 4.546, 0.267], [10.561, 5.279, 2.483]]}}, "run_times": ["melt and quench on a learned NEP in LAMMPS, and an anneal on PET-MAD-S 1.6, 6 runs (99 to 101 atoms): 1,042 to 1,069 s each on 4 vCPUs (AMD EPYC).", "r²SCAN+rVV10 relaxation in VASP, 6 runs (99 to 101 atoms): 1,960 to 2,733 s each on 16 vCPUs (AMD EPYC, Intel Xeon).", "r²SCAN response to a field in VASP, with no result, 3 runs: 104 to 9,471 s each on 16 vCPUs (AMD EPYC, Intel Xeon).", "r²SCAN+rVV10 elastic constants in VASP, 4 runs (99 to 101 atoms): 1,108 to 2,246 s each on 16 vCPUs (AMD EPYC, Intel Xeon).", "HSE06 levels in VASP, 4 runs (99 to 101 atoms): 193 to 439 s each on 16 vCPUs (AMD EPYC, Intel Xeon).", "r²SCAN optical spectrum in VASP, 4 runs (99 to 101 atoms): 629 to 884 s each on 16 vCPUs (AMD EPYC, Intel Xeon).", "r²SCAN response to a field in VASP (101 atoms): 2,663 s on 16 vCPUs (Intel Xeon).", "r²SCAN+rVV10 force constants in VASP (101 atoms): 828 s on 16 vCPUs (Intel Xeon).", "r²SCAN+rVV10 elastic constants in VASP, with no result, 2 runs: 268 to 299 s each on 16 vCPUs (AMD EPYC, Intel Xeon)."]}